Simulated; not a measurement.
{"formula": "La6AsSe5", "space_group": "C2/m", "property": "orbital make-up of the electronic states", "method": {"name": "r²SCAN+rVV10, with Löwdin's projections of the states", "program": "our DFT code", "known_error": "In our tests on 61 crystals, our DFT code and VASP agreed within 0.05 eV on a centre and 1 point on a share nine times in ten, but another choice of orbitals often changes a share by 10 to 60% of itself, and typically moves a centre by 0.1 eV, or by 0.3 for an early metal's d and 0.7 for a metal's p."}, "notes": ["Our DFT code projects the states on free atoms' orbitals, made orthogonal by Löwdin's method, and our own script averages over energy, so counts and shares are approximate.", "A shell's centre is the mean energy of the middle 80% of its filled states, over all its element's atoms, and its marks are the means around their 10% and 90% points. Its count includes its share of the bonds, so a formally empty shell has one too.", "Energies are from the Fermi level, and states are counted down to −12 eV, or −17 for La 5d, As 4s, As 4p and Se 4p. A shell may have gaps between its marks, so its centre is a mean and needn't be a level. Weight in a distant band can pull a mark far out, and the centre too.", "Densities of states are of both spins, and are converged to about 5%, except beside narrow peaks and in dips. Those at the Fermi level are averaged over about 0.1 eV, so beside a steep edge they take in its tail.", "The rest of the states lies in shells that aren't named, such as most elements' outer s, or in no orbital, as between the atoms. Most metals' empty p shells aren't projected on, so their neighbours' counts and shares take in part of that weight.", "The d shell of La is wide enough to take in part of the neighbours' states, so its weight in the filled states and at the Fermi level can be too high.", "The f shell of La is empty in the free atom, so its count is mixed in from other states, and its weight in the filled states and at the Fermi level depends much on the projection.", "These states are calculated without spin–orbit coupling, which would split Se 4p."], "structure": {"cell": {"a": 7.462, "b": 12.934, "c": 7.473, "beta": 109.48}, "sites": [["La", "4i", 0.2466, 0, 0.7533], ["La", "8j", 0.2465, 0.1643, 0.2465], ["As", "2a", 0, 0, 0], ["Se", "2d", 0, 0.5, 0.5], ["Se", "4g", 0, 0.3333, 0], ["Se", "4h", 0, 0.1676, 0.5]], "relaxed_in": "r²SCAN+rVV10", "starting_structure": "a calculated one from the Alexandria database"}, "values": {"filled_shells": {"La 5d": {"electrons_per_atom": 2.1, "centre_eV": null, "lower_mark_eV": null, "upper_mark_eV": -0.3}, "La 4f": {"electrons_per_atom": 0.2, "centre_eV": -2.32, "lower_mark_eV": -4.6, "upper_mark_eV": -0.1}, "As 4s": {"electrons_per_atom": 1.4, "centre_eV": -10.76, "lower_mark_eV": -10.8, "upper_mark_eV": -10.7}, "As 4p": {"electrons_per_atom": 3.7, "centre_eV": -2.79, "lower_mark_eV": -3.6, "upper_mark_eV": -2.6}, "Se 4p": {"electrons_per_atom": 4.5, "centre_eV": -4.42, "lower_mark_eV": -5.2, "upper_mark_eV": -3.7}}, "states_at_the_fermi_level_per_eV_per_atom": 0.54, "mean_states_per_eV_per_atom_in_ranges_from_the_fermi_level": {"−1.5 to 0 eV": 0.27, "−0.3 to 0 eV": 0.44, "0 to 0.3 eV": 0.62, "0 to 1.5 eV": 1.21}, "shares_at_the_fermi_level_percent": {"La 5d": 72, "La 4f": 17, "Se 4p": 5, "As 4p": 1, "the rest": 5}, "states_at_the_fermi_level_per_eV_per_atom_of_its_element": {"La 5d": 0.78, "La 4f": 0.18, "As 4s": 0.002, "As 4p": 0.085, "Se 4p": 0.061}}, "ground_state": {"method": "r²SCAN+rVV10", "program": "our DFT code", "energy_above_hull_meV_per_atom": 0, "magnetic_order": "none"}, "notes_on_the_results": {"notes": ["Part of La 5d lies far down, among the s bands, which pull its lower mark down to −9.1 eV, and can pull its centre too, which comes out at −3.24 eV, so neither is given as a value.", "Within 1.5 eV of the Fermi level the density of states, per eV and atom and averaged over about 0.1 eV, is highest (5.37) at the upper end of that range. Within 1.5 eV of the Fermi level it is lowest (0.068) at the lower end of that range."]}, "run_times": {"this_property": ["Our DFT code, r²SCAN+rVV10 single point with density of states (12 atoms, 180 k-points, 1,210-point k-mesh for the density of states): 1.8 min on 16 vCPUs (AMD EPYC)."]}}